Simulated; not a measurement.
{"material": "perovskite CaTiO₃ with 2 Nb for Ti and 1 Ca vacancy in 8 formula units, in the lowest arrangement found, stress-free", "wanted": "its permittivity, soft modes and gap, as a capacitor's dielectric", "series": ["perovskite ATiO₃ with 2 Nb for Ti and 1 A vacancy in 8 formula units, in the lowest arrangement found, stress-free: A changes", "perovskite CaTiO₃ with 2 M for Ti and 1 Ca vacancy in 8 formula units, in the lowest arrangement found, stress-free: M changes"], "method": "Plane-wave PAW DFT in VASP 6.6.1 (a patched build, r10), at 0 K and without spin, in a neutral periodic cell, Ca₇Ti₆Nb₂O₂₄. It has a cutoff of 600 eV, mostly the GW potentials, a correction for Pulay stress, and 8 k-points, moved a quarter of a step off Γ. The learned potential PET-MAD relaxed all 3 distinct arrangements of the added and missing atoms. It then searched for distortions from 40 shaken starts, and PBEsol relaxed its lowest 3 minima and went on from the lowest. Each functional relaxed the atoms and the lattice itself, and went on downhill wherever a vibration at Γ was unstable, alone or with a strain, whose stiffness was taken from the learned potential. So only distortions with this cell's period were tried. Force constants are by central differences: along all 114 directions in PBEsol, and along the soft and polar ones (18 in r²SCAN+rVV10 and 24 in the LDA) in the others, with PBEsol's between the rest. Optical permittivities and Born charges are by perturbation theory, which VASP doesn't have for meta-GGAs. So each permittivity that is labelled r²SCAN+rVV10 has that functional's structure and forces, but PBEsol's optical part and Born charges on that structure. For fields of 1 MV/cm, the atoms are relaxed at fixed strain under the field's forces on their zero-field Born charges, with the symmetry that the field leaves. Gaps are on a finer mesh through Γ. A hybrid's is for the r²SCAN+rVV10 structure, as PBEsol's gap there plus the hybrid's change from it on a coarse mesh. The dielectric-dependent hybrid is PBE0 with its share of exact exchange set to 1 over PBEsol's mean optical permittivity there.", "definitions": "Permittivities are relative and at fixed strain, for one domain with classical ions at 0 K, and have no part from moving walls, hopping defects or carriers. a, b and c are the conventional axes of the ideal perovskite structure, as this cell deforms them. Where it shears them, values along a, b and c are along the three perpendicular directions that lie nearest to them. A mean is a third of the trace. A numerical range is for every force constant being 0.1 eV/Å² stiffer or softer, and a permittivity is given as over a value where a direction that carries a dipole is too flat to resolve. The permittivity between two fields is the change in electric displacement over the change in field, each applied to the relaxed cell. An axis's soft mode is the lowest transverse vibration that gives at least a tenth of the ions' permittivity along it, or else the one that gives most. Where several give about a tenth, a slight change in the forces can change which that is. A negative frequency is an imaginary one. A polar distortion is one that allows a polarisation which the ions on their ideal sites wouldn't, and may be only a dopant's off-centring. Shifts are from the nearest ideal sites, less the anions' mean shift. Their polarisation has no part from the electrons, and includes that of the atoms that move around a dopant or vacancy, which isn't ferroelectricity. Space groups hold within 0.012 Å, and coordinations are Hoppe's effective ones. A cell's framework is the bonds of the cations on Ti's sites, up to 1.3 times each one's mean length. The cell counts as its phase while it keeps most of the ideal framework's bonds, gains few others, and keeps roughly its shape, so it may be tilted, distorted, or rebuilt around a dopant.", "known_errors": ["Against measurements, where the first method is judged by marks that were set beforehand. In these checks alone, a cell with any polar distortion counts as having a 1/ε of 0, since none of the measured crystals is ferroelectric.", "1/ε of titanates and KTaO₃ at room temperature, in r²SCAN+rVV10, PBEsol and the LDA: 5 values are off by a mean 46%, 61% and 32%, or with signs −43%, −61% and −12% (mark 20%). That misses. Scored again afterwards, with each polar cell's own permittivity: 5 values are off by a mean 36%, 42% and 32%, or with signs −33%, −41% and −12%.", "1/ε of rutile, titanates and BaZrO₃ under 50 K, in r²SCAN+rVV10, PBEsol and the LDA: 6 values are off by a mean 32%, 49% and 31%, or with signs −27%, −49% and −2.7% (mark 20%). That misses.", "1/ε between undoped oxides or their axes, in r²SCAN+rVV10, PBEsol and the LDA: 20 changes are off by 23%, 24% and 26% of their mean size (mark 50%); the sign is right in 20, 20 and 20 of 20 (mark 80%). That passes. Scored again afterwards, with each polar cell's own permittivity: 20 changes are off by 24%, 26% and 26% of their mean size; the sign is right in 20, 19 and 20 of 20.", "1/ε with doping or alloying, in rutile, perovskites and MgO, where Al in rutile has only a sign, in r²SCAN+rVV10, PBEsol and the LDA: 7 changes are off by 132%, 122% and 136% of their mean size (mark 50%); the sign is right in 8, 5 and 7 of 10 (mark 80%). That misses. Scored again afterwards, with each polar cell's own permittivity: 7 changes are off by 62%, 72% and 63% of their mean size; the sign is right in 8, 6 and 7 of 10.", "Whether a crystal, alloy or strained film is ferroelectric when cold, in r²SCAN+rVV10, PBEsol and the LDA: it's right in 17, 15 and 17 of 19 (mark 80%). That passes.", "SrTiO₃'s permittivity between ±1 MV/cm at room temperature, from a fit that is probably extrapolated, and which of two directions in rutile a field lowers more, in r²SCAN+rVV10, PBEsol and the LDA: 1 value is off by 39%, 54% and 17%, or with signs 39%, 54% and 17% (mark 30%); the sign is right in 1, 1 and 1 of 1 (mark 100%). That misses.", "Undoped oxides' soft modes at room temperature, in r²SCAN+rVV10, PBEsol and the LDA: 11 values are off by a mean 17%, 27% and 15%, or with signs −14%, −27% and −9% (mark 15%). That misses.", "Undoped oxides' lattice constants at room temperature, in r²SCAN+rVV10, PBEsol and the LDA: 12 values are off by a mean 0.2%, 0.3% and 1.2%, or with signs −0.2%, −0.3% and −1.2% (mark 0.5%). That passes.", "Undoped oxides' optical permittivity, which for the first method is PBEsol's on its structure, in r²SCAN+rVV10, PBEsol and the LDA: 7 values are off by a mean 15%, 16% and 15%, or with signs 15%, 16% and 15% (mark 10%). That misses.", "Undoped oxides' gaps, mostly optical ones, in HSE06, the dielectric-dependent hybrid, r²SCAN+rVV10, PBEsol and the LDA: 18 values are off by a mean 8%, 6%, 29%, 42% and 40%, or with signs −2.6%, 3.0%, −29%, −42% and −40% (mark 10%); 11 changes are off by 38%, 20%, 38%, 48% and 43% of their mean size (mark 50%); the sign is right in 10, 11, 10, 9 and 10 of 11 (mark 80%). That passes.", "Undoped CaTiO₃'s permittivity in r²SCAN+rVV10 is about 290 to 590 along its axes, against a measured 170 at room temperature (quoted by Železný and others).", "A ferroelectric cell's permittivity is that of one frozen domain. So a dopant or strain that makes it more polar can lower it here, and yet raise it at room temperature, by bringing the Curie point nearer. No such permittivity has a check against measurements.", "A finer k-mesh moved a soft mode's force constant by up to 0.1 eV/Å² in rutile, anatase and SrTiO₃, which is about 3% of a permittivity of 100, and 30% of one of 1,000. Equivalent axes can differ by as much. Four cases were repeated whole on finer meshes, which moved their gaps by under 1%.", "In the first 63 repeats in Quantum ESPRESSO, with other potentials, PBEsol's 1/ε differed by a median 3%. Soft crystals differed more: KTaO₃'s permittivity was about 330 here and 2,500 there, and BaO's 109 and 75.", "A doped cell is one arrangement, and not an average over them. So the arrangement, and the cell's shape, can decide the sign of a change, and of a trend with the share.", "The learned potential slightly favours polar forms. Of the first 135 cells that were searched again from another seed, two ended lower, by 1 and 4 meV per formula unit. "], "doubts": ["Some of these results are doubtful; see the notes after them."], "static_permittivity_along_a_b_c": {"r²SCAN+rVV10": [87.1, 106, 128], "PBEsol": [81.7, 97.4, 144], "LDA": [78.6, 119, 106]}, "mean_static_permittivity": {"r²SCAN+rVV10": 107, "PBEsol": 108, "LDA": 101}, "principal_static_permittivities": {"r²SCAN+rVV10": [76.5, 111, 133], "PBEsol": [73.9, 104, 145], "LDA": [74.2, 104, 126]}, "optical_permittivity_along_a_b_c": {"PBEsol on the r²SCAN+rVV10 structure": [5.98, 5.93, 6.07], "PBEsol": [5.97, 5.91, 6.07], "LDA": [6.12, 6.02, 6.16]}, "along c (the most polarisable axis in PBEsol)": {"static_permittivity's_numerical_range": {"r²SCAN+rVV10": [122, 136], "PBEsol": [136, 153], "LDA": [102, 111]}, "permittivity_between_fields_of_±1_MV_per_cm": {"r²SCAN+rVV10": 117, "PBEsol": 130, "LDA": 104}, "polarisation_gained_in_each_field_uC_per_cm2": {"r²SCAN+rVV10": [10.01, 10.51], "PBEsol": [11.53, 11.33], "LDA": [9.52, 8.65]}, "energy_stored_in_each_field_J_per_cm3": {"r²SCAN+rVV10": [4.81, 4.94], "PBEsol": [5.68, 5.24], "LDA": [4.78, 4.15]}}, "soft_mode_along_a_b_c_per_cm": {"r²SCAN+rVV10": [88, 118, 99], "PBEsol": [86, 117, 97], "LDA": [95, 87, 124]}, "its_share_of_the_ions'_permittivity": {"r²SCAN+rVV10": [0.25, 0.39, 0.21], "PBEsol": [0.11, 0.36, 0.31], "LDA": [0.09, 0.27, 0.1]}, "the_cell's_lowest_and_highest_optical_vibration_per_cm": {"PBEsol": [86, 838]}, "gap_eV": {"r²SCAN+rVV10": 2.72, "PBEsol": 2.34, "LDA": 2.3, "HSE06": 3.85, "dielectric-dependent hybrid": 3.84}, "dielectric-dependent_hybrid's_share_of_exact_exchange": 0.167, "space_group": {"r²SCAN+rVV10": "P1, with a polar distortion", "PBEsol": "P1, with a polar distortion", "LDA": "P1, with a polar distortion"}, "a_b_c_A": {"r²SCAN+rVV10": [3.837, 3.827, 3.822], "PBEsol": [3.834, 3.824, 3.816], "LDA": [3.793, 3.787, 3.779]}, "angles_deg": {"r²SCAN+rVV10": [90.0, 89.7, 91.1], "PBEsol": [90.0, 89.8, 91.2], "LDA": [90.0, 89.7, 91.3]}, "volume_per_formula_unit_A3": {"r²SCAN+rVV10": 56.11, "PBEsol": 55.93, "LDA": 54.28}, "mean_polar_shift_of_Ti_along_a_b_c_A": {"r²SCAN+rVV10": [-0.091, -0.053, -0.014], "PBEsol": [-0.094, -0.058, -0.013], "LDA": [-0.075, -0.042, -0.012]}, "polarisation_of_the_ions'_shifts_by_formal_charges_uC_per_cm2": {"r²SCAN+rVV10": 14.6, "PBEsol": 15.3, "LDA": 12.6}, "mean_angle_at_the_anions_that_join_octahedra_deg": {"r²SCAN+rVV10": 154.1, "PBEsol": 153.8, "LDA": 153.1}, "what_explains_them_in_r²SCAN+rVV10": {"by_element": {"Ca": {"mean_bond_A": 2.463, "shortest_bond_A": 2.295, "coordination": 7.7, "largest_shift_A": 0.36, "mean_PBEsol_born_charge_along_a_b_c_e": [2.48, 2.43, 2.42]}, "Nb": {"mean_bond_A": 1.969, "shortest_bond_A": 1.87, "coordination": 5.8, "largest_shift_A": 0.15, "mean_PBEsol_born_charge_along_a_b_c_e": [7.48, 7.62, 7.88]}, "Ti": {"mean_bond_A": 1.947, "shortest_bond_A": 1.826, "coordination": 5.8, "largest_shift_A": 0.18, "mean_PBEsol_born_charge_along_a_b_c_e": [6.71, 6.62, 6.9]}, "O": {"largest_shift_A": 0.53, "mean_PBEsol_born_charge_along_a_b_c_e": [-3.02, -3.0, -3.09]}}, "framework's_bonds": {"ideal": 48, "lost": 0, "new": 0}, "valence_edge": {"over_the_mean_potential_at_the_oxygen_cores_eV": 122.13, "elements'_shares": {"O": 0.96}}, "conduction_edge": {"over_the_mean_potential_at_the_oxygen_cores_eV": 124.85, "elements'_shares": {"Ti": 0.75, "Nb": 0.17, "O": 0.06}}}, "changes": {"from": "perovskite CaTiO₃, stress-free", "1000 over the mean static permittivity": {"r²SCAN+rVV10": 7.3, "PBEsol": 9.1, "LDA": 4.7, "methods_agree_on_the_sign": "yes", "note": "In PBEsol this change is only an estimate, since a direction in the cell that it's compared with is too flat to resolve. With a force constant of 0.02 eV/Å² there, 1000 over that cell's permittivity is 0.2, but it could be from 0 to 0.9."}, "the permittivity between fields of ±1 MV/cm along the most polarisable axis": {"r²SCAN+rVV10": -74.0, "PBEsol": -78.0, "LDA": -45.0, "methods_agree_on_the_sign": "yes"}, "the gap, in eV": {"r²SCAN+rVV10": -0.12, "PBEsol": -0.09, "LDA": -0.12, "HSE06": -0.12, "dielectric-dependent hybrid": -0.02, "methods_agree_on_the_sign": "too close to tell"}}, "r²SCAN+rVV10_structure": {"cell_A": [[7.673, -0.071, 0.018], [-0.071, 7.653, 0.001], [0.018, 0.001, 7.645]], "fractional_positions": {"Ca": "0.0156 0.9789 0.9989; 0.9685 0.0071 0.4971; 0.0182 0.4829 0.9981; 0.9815 0.5279 0.4998; 0.5140 0.9555 0.9999; 0.4850 0.0125 0.4998; 0.4706 0.5295 0.5016", "Nb": "0.2590 0.2553 0.2378; 0.7360 0.2558 0.7568", "Ti": "0.2428 0.2431 0.7446; 0.2432 0.7523 0.2505; 0.2411 0.7468 0.7503; 0.7466 0.2468 0.2538; 0.7404 0.7331 0.2426; 0.7388 0.7431 0.7517", "O": "0.2820 0.2994 0.9982; 0.0047 0.2109 0.2055; 0.2988 0.0021 0.2098; 0.2149 0.1978 0.5022; 0.0037 0.2118 0.7980; 0.2955 0.0059 0.7920; 0.2063 0.7290 0.0010; 0.0051 0.7936 0.2828; 0.2116 0.5024 0.2955; 0.2874 0.7826 0.4996; 0.0036 0.7954 0.7164; 0.2098 0.5021 0.7089; 0.7040 0.2094 0.0023; 0.5055 0.2859 0.3106; 0.7170 0.0028 0.2906; 0.8092 0.2751 0.5008; 0.5013 0.2880 0.6919; 0.7146 0.0001 0.7095; 0.7771 0.7935 0.9992; 0.5023 0.7184 0.2271; 0.8061 0.4982 0.2211; 0.7292 0.7037 0.5008; 0.5023 0.7207 0.7725; 0.8067 0.5009 0.7804"}}, "notes_on_the_results": {"doubts": ["In r²SCAN+rVV10, PBEsol and the LDA the cell is polar, so its permittivity may be a frozen ferroelectric's, and far from that at room temperature."]}, "run_times": ["a search with the learned potential PET-MAD (39 atoms): 269 s on 16 vCPUs (AMD EPYC).", "PBEsol relaxation in VASP, 4 runs (39 atoms): 203 to 380 s each on 32 vCPUs (AMD EPYC, Intel Xeon).", "PBEsol forces on displaced atoms in VASP, 13 runs (39 atoms): 909 to 2,177 s each on 32 vCPUs (AMD EPYC, Intel Xeon).", "r²SCAN+rVV10 relaxation in VASP (39 atoms): 1,111 s on 32 vCPUs (AMD EPYC).", "PBEsol permittivity and Born charges by perturbation theory in VASP, 2 runs (39 atoms): 1,390 to 1,451 s each on 32 vCPUs (AMD EPYC).", "r²SCAN+rVV10 forces on displaced atoms in VASP, 7 runs (39 atoms): 668 to 1,320 s each on 32 vCPUs (AMD EPYC, Intel Xeon).", "r²SCAN+rVV10 relaxation under constant forces in VASP, 4 runs (39 atoms): 623 to 1,311 s each on 32 vCPUs (AMD EPYC, Intel Xeon).", "r²SCAN+rVV10 levels on a fine mesh in VASP (39 atoms): 1,014 s on 32 vCPUs (AMD EPYC).", "PBEsol relaxation under constant forces in VASP, 2 runs (39 atoms): 480 to 635 s each on 32 vCPUs (AMD EPYC).", "PBEsol levels on a fine mesh in VASP, 2 runs (39 atoms): 491 to 648 s each on 32 vCPUs (AMD EPYC).", "LDA relaxation in VASP (39 atoms): 507 s on 32 vCPUs (AMD EPYC).", "LDA forces on displaced atoms in VASP, 5 runs (39 atoms): 171 to 1,601 s each on 32 vCPUs (AMD EPYC).", "LDA permittivity and Born charges by perturbation theory in VASP (39 atoms): 1,609 s on 32 vCPUs (AMD EPYC).", "LDA relaxation under constant forces in VASP, 2 runs (39 atoms): 353 to 420 s each on 32 vCPUs (AMD EPYC).", "LDA levels on a fine mesh in VASP (39 atoms): 578 s on 32 vCPUs (AMD EPYC).", "HSE06 single point in VASP (39 atoms): 760 s on 32 vCPUs (AMD EPYC).", "dielectric-dependent hybrid single point in VASP (39 atoms): 877 s on 32 vCPUs (AMD EPYC)."]}